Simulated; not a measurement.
{"formula": "Y5RhZn4", "space_group": "P4/mmm", "property": "optical response and colour of a metal", "method": {"name": "r²SCAN", "program": "dft", "known_error": "In our tests on 21 metals, its reflectance near 633 nm missed the measured one by 4 percentage points in the median, but by 19 to 28 in copper, TiN and AuAl₂, and in an earlier test by 38 in VN."}, "notes": ["The spectrum is that of independent particles, without local fields or spin–orbit coupling. The free electrons' damping isn't calculated, but taken as 0.1 eV. The transitions between bands are smeared by 0.1 eV, and their lifetimes, which would smooth peaks and dips, are left out.", "A reflectance is a flat surface's at normal incidence, and the colour is that of its mirror reflection in daylight. They and ε are means over polarisations. The film is free-standing and has that mean ε, and the sunlight is AM1.5G. The sphere is far smaller than the wavelength, and a value for a range is a mean over photon energy. The dip is the lowest clear local minimum from 390 to 750 nm, and its place is only rough.", "The lowest plasmon is taken as the first energy at which ε₁ rises through zero with an ε₂ under 2, or under 5 if that zero is sharp. The strongest peak of energy loss can lie far higher. Over 8 eV ε₁ often grazes zero, so the plasmon can be many eV wide, and another zero could have counted. Its energy hasn't been tested against measurement."], "structure": {"cell": {"a": 3.533, "c": 17.681}, "sites": [["Y", "1a", 0, 0, 0], ["Y", "2g", 0, 0, 0.2032], ["Y", "2g", 0, 0, 0.4073], ["Rh", "1d", 0.5, 0.5, 0.5], ["Zn", "2h", 0.5, 0.5, 0.1019], ["Zn", "2h", 0.5, 0.5, 0.3031]], "relaxed_in": "r²SCAN", "starting_structure": "a calculated one from the Alexandria database"}, "values": {"unscreened_plasma_energy_of_free_electrons_eV": 4.09, "least_unscreened_plasma_energy_over_polarisations_eV": 3.21, "polarisation_of_plasmon_and_onset": "across c", "lowest_plasmon_eV": 12.68, "interband_onset_eV": null, "reflectance_percent": {"450 nm": 46, "550 nm": 45, "633 nm": 49, "650 nm": 50}, "permittivity_at_633_nm": {"ε1": -0.73, "ε2": 14}, "dip_in_reflectance": {"wavelength_nm": 420, "reflectance_percent": 44}, "interband_ε2": {"0.5 eV": 30, "0.75 eV": 19, "1 eV": 19, "1.25 eV": 17, "1.5 eV": 21, "2 eV": 14, "3 eV": 12, "5 eV": 6.9}, "plasmonic_quality_−ε1/ε2_at_633_nm": 0.05, "colour_CIELAB": {"L*": 74, "a*": 2, "b*": 0, "C*": 2}, "sunlight_absorbed_by_an_opaque_piece_percent": 46, "daylight_through_a_10_nm_film_percent": 32, "width_of_hyperbolic_range_eV": 0.0, "absorption_of_a_small_sphere_in_water_um2_per_um3": {"400 to 700 nm": 18, "700 to 1350 nm": 7.4}, "mean_interband_ε2_from_800_to_2500_nm": 19}, "ground_state": {"method": "r²SCAN", "program": "dft", "energy_above_hull_meV_per_atom": 11, "magnetic_order": "none"}, "notes_on_the_results": {"notes": ["The free electrons' plasma energy is 4.09 eV (4.5 across c and 3.2 along c). The plasmon is given for light polarised across c, where the crystal conducts best. That polarisation's ε₁ first rises through zero at 1.24 eV, but with an ε₂ of 16 that is too damped to count as a plasmon. The lowest zero that is sharp, or has little loss, is the plasmon at 12.68 eV.", "For light polarised across c, the ε₂ of the transitions between bands is already over 1 at 0.3 eV, the lowest energy that is looked at, so no onset is given. A clear window, in which it stays under 1 just above the plasmon, is looked for only where the plasmon lies under 5 eV.", "At 633 nm, by axis, ε is 0.11 + 13i across c and −2.4 + 16i along c. Depending on the polarisation, it reflects 47% across c and 54% along c, a contrast of 7 points.", "The absorption of a small sphere of it in water has no strong, clear peak between 0.5 and 5 eV, but rises to 77 μm² per μm³ by 5 eV. The sphere's plasmon needs ε₁ near −3.5 and a small ε₂.", "From 1.95 eV to 2.55 eV, ε₁ is negative for one polarisation and positive for another, and that is the widest of several such stretches. But to count as hyperbolic it has to be larger in size than ε₂ in both, and no such range is 0.05 eV wide. Within that stretch it comes nearest at 2.15 eV, where ε is 1.9 + 13i across c and −2.1 + 13i along c."]}, "run_times": {"this_property": ["r²SCAN single point with independent-particle optics (10 atoms, 288 k-points, 156 bands, k·p interpolation between the k-points): 1.9 min on 4 vCPUs (AMD EPYC)."]}}